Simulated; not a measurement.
{"formula": "BaTe3O8", "space_group": "C2/c", "property": "spin–orbit splittings at the band edges", "method": {"name": "r²SCAN with spin–orbit coupling", "program": "dft", "known_error": "In our tests on 11 semiconductors with no atom heavier than tellurium, r²SCAN's split-off energies were typically 5% under the measured ones (in Carrier and Wei, arXiv:cond-mat/0403409), while its gaps are usually too narrow, and its spin splittings have had only one test against measurement (Sakano et al., arXiv:1205.3005)."}, "notes": ["The bands, and so the gap, were made self-consistent with spin–orbit coupling, with no atom moved.", "The crystal has an inversion, which with time reversal keeps every level twofold, so no band's spins are split.", "Coordinates of k are in the reciprocal axes of the conventional cell.", "The remaining notes are on the crystal's structure and ground state.", "The gap in r²SCAN is typically 20 to 30% too narrow, by our tests."], "caution": "The crystal's structure or ground state is in some doubt; see the notes after the results.", "structure": {"cell": {"a": 13.281, "b": 6.338, "c": 10.014, "beta": 115.09}, "sites": [["Ba", "4e", 0, 0.4436, 0.25], ["Te", "4a", 0, 0, 0], ["Te", "8f", 0.2076, 0.0958, 0.8578], ["O", "8f", 0.0853, 0.1919, 0.6641], ["O", "8f", 0.0863, 0.2267, 0.1018], ["O", "8f", 0.1039, 0.0648, 0.406], ["O", "8f", 0.1943, 0.3813, 0.907]], "relaxed_in": "r²SCAN", "starting_structure": "a guess, made by putting other elements into another crystal's structure, and relaxing or resizing it with learned potentials"}, "values": {"r²SCAN_gap_without_the_coupling_eV": 3.24, "r²SCAN_gap_with_the_coupling_eV": 3.21, "valence_top_at": "near k = (0.96, 0, −0.25)", "conduction_bottom_at": "zone-boundary point k = (1, 0, 0)", "valence_spin_splitting_meV": 0, "valence_spin_splitting_coefficient_α_eV_Å": 0, "conduction_spin_splitting_meV": 0, "conduction_spin_splitting_coefficient_α_eV_Å": 0}, "ground_state": {"method": "r²SCAN", "program": "dft", "energy_above_hull_meV_per_atom": 17, "magnetic_order": "none"}, "notes_on_the_results": {"notes": ["Without the coupling, neither edge is a threefold level that lies clear of the other bands, so no split-off energy is given.", "The remaining notes are on the crystal's structure and ground state.", "Another structure of this formula, one built by analogy in space group P4_2/m, lies 7 meV per atom below the crystal."]}, "run_times": {"this_property": ["r²SCAN+SOC single point with band energies (24 atoms, 30 k-points, with a search for the band edges over many further k-points): 36 s on 16 vCPUs (AMD EPYC)."]}}